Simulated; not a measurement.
{"material": "KNbO₃/KTaO₃ on DyScO₃(001)", "family": "junctions of perovskite oxides", "design": {"substrate": "DyScO3", "face": "001", "first": "KNbO3", "second": "KTaO3"}, "junction": "KNbO₃/KTaO₃ on DyScO₃(001)", "structure": "perovskite", "substrate": "DyScO₃", "face": "(001)", "method": {"program": "dft", "version": "0.2.0 for most permittivities and relaxations of superlattices", "settings": "PAW at 520 eV. Each layer is relaxed in r²SCAN as a strained bulk crystal. Its band edges are those of a dielectric-dependent hybrid, which is PBE0 with its share of exact exchange set once to the inverse of the layer's electronic permittivity in r²SCAN. r²SCAN adds the shifts from a finer k-mesh and from spin–orbit coupling. The potentials at the atoms of an r²SCAN superlattice line up the two layers, whose middles are held while the interfaces relax, and the barriers are the mean of its two interfaces'."}, "check_against_measurements": {"summary": "The barrier for holes was compared with five measured junctions (Schafranek et al., 2011; Treske et al., 2015; Baniecki et al., 2017; Kim et al., 2019; Hoffmann et al., 2026), which are too few for a verdict. Two of the five are photoemission values that their authors think 0.3 and 0.4 eV too small, and two more junctions were left out since laboratories disagree. Its mean error was 0.58 eV in a value, more than the measured values' mean size of 0.34 eV, and 0.43 eV in a change between two junctions, which beats predicting no change (0.73 eV) only through one of the five. Two barriers calculated as 1.1 eV were measured as 0.16 and 0.30 eV, and one calculated as −0.54 eV as 0.15 eV. HSE06, which hadn't been chosen beforehand, did better on the same five, with 0.37 eV in a value and 0.16 eV in a change. The barrier for electrons did worse than predicting no change, with a mean error of 1.2 eV on six junctions, whose values were derived from valence offsets and gaps, or from tunnelling fits that their authors call underestimates (Kim et al., 2017 and 2019; Cho et al., 2021). Alloys and the gaps are unchecked.", "properties": {"barrier for holes": {"bar": "missed, with too few cases, an error in a change of 0.43 eV, against a bar of 0.35 and 0.73 for predicting no change, and an error in a value of 0.58 eV, against a bar of 0.17", "least_change_taken_as_resolved": "0.75 eV"}}, "failed": {"barrier for electrons": "an error in a change of 0.83 eV, against a bar of 0.13 and 0.27 for predicting no change"}}, "warnings": "An alloy is one small ordered cell, the interfaces are undoped, and the atoms don't vibrate. Whether a layer could be grown, or would relax its strain, separate or take another structure, is untested. Each bulk layer keeps a centre of inversion, so a ferroelectric is calculated unpolarised. The superlattice's free planes can polarise. In five junctions with a titanate, barring their moves in the plane changed the r²SCAN line-up by up to 0.05 eV. Relaxed in the DFT code's r²SCAN, eleven alloys' lattice constants lay from 0.1% below to 0.8% above the interpolated ones, so an alloy's strains can be out by that much. Two B cations in equal amounts are in rock-salt order, whose gap may be far from a random alloy's. The layers share an AO plane at one interface and a BO₂ plane at the other, and the barriers are the mean of the two. Those planes leave no charge even where the cations' valences differ, so any electron gas is left out.", "definitions": "The barrier for electrons is the second layer's conduction edge less the first's, and that for holes is the first's valence edge less the second's. Of the four methods, the last is the result, and the only one that the check against measurements speaks of. The substrate only sets the lattice in the plane. Strain is positive under tension, against a lattice that in an alloy is interpolated linearly between calculated ones.", "barriers_from_the_first_layer_into_the_second_eV": {"r²SCAN": {"electrons": 0.643, "holes": 0.034}, "HSE06": {"electrons": 0.715, "holes": 0.031}, "dielectric-dependent hybrid": {"electrons": 0.777, "holes": 0.192}, "that hybrid with spin–orbit coupling": {"electrons": 0.67, "holes": 0.198}}, "calculated_alignment": "straddling (type I)", "layers": [{"material": "KNbO₃", "is_an_ordered_model_of_an_alloy": false, "strains_along_the_cell_vectors_in_the_plane_percent": [-1.5, -1.5], "principal_strains_in_the_plane_percent": [-1.5, -1.5], "strain_along_the_growth_percent": 0.59, "mean_bonds_A": {"Nb–O": 1.982}, "mean_B_O_B_angles_degrees": {"in the plane": 179.9, "across the plane": 179.9}, "electronic_permittivity_r2scan": 5.66, "share_of_exact_exchange": 0.177, "orbitals_of_the_edges_r2scan": {"valence": {"O 2p": 1.0}, "conduction": {"Nb 4d": 1.0}}, "gap_eV": {"r²SCAN": 1.985, "HSE06": 2.874, "dielectric-dependent hybrid": 3.001, "that hybrid with spin–orbit coupling": 2.956}, "structure_before_relaxing_A": {"symbols": ["O", "O", "O", "O", "O", "O", "O", "O", "O", "O", "O", "O", "Nb", "Nb", "Nb", "Nb", "K", "K", "K", "K"], "cell": [[5.567, 0.0, 0.0], [0.0, 5.567, 0.0], [0.0, 0.0, 8.064994]], "positions": [[1.252575, 1.530925, -0.201653], [4.036075, 1.252575, 0.201653], [1.530925, 4.314425, -0.201653], [4.314425, 4.036075, 0.201653], [0.27831, 0.0, 2.016248], [2.50519, 2.7835, 2.016248], [1.252575, 1.530925, 4.23415], [4.036075, 1.252575, 3.830843], [1.530925, 4.314425, 4.23415], [4.314425, 4.036075, 3.830843], [-0.27831, 0.0, 6.048745], [3.06181, 2.7835, 6.048745], [0.0, 0.0, 0.0], [2.7835, 2.7835, 0.0], [0.0, 0.0, 4.032497], [2.7835, 2.7835, 4.032497], [2.7835, 0.0, 2.016248], [0.0, 2.7835, 2.016248], [2.7835, 0.0, 6.048745], [0.0, 2.7835, 6.048745]]}, "structure_after_relaxing_A": {"symbols": ["O", "O", "O", "O", "O", "O", "O", "O", "O", "O", "O", "O", "Nb", "Nb", "Nb", "Nb", "K", "K", "K", "K"], "cell": [[5.567, 0.0, 0.0], [0.0, 5.567, 0.0], [0.0, 0.0, 8.039126]], "positions": [[1.390436, 1.39305, 8.038297], [4.173936, 1.39045, 0.000829], [1.393064, 4.17655, 8.038297], [4.176564, 4.17395, 0.000829], [0.000882, 0.000105, 2.009781], [2.782618, 2.783605, 2.009781], [1.390436, 1.39305, 4.020391], [4.173936, 1.39045, 4.018734], [1.393064, 4.17655, 4.020391], [4.176564, 4.17395, 4.018734], [5.566118, -0.000105, 6.029344], [2.784382, 2.783395, 6.029344], [0.0, -0.0, -0.0], [2.7835, 2.7835, -0.0], [0.0, -0.0, 4.019563], [2.7835, 2.7835, 4.019563], [2.783458, -8e-05, 2.009781], [4.2e-05, 2.78342, 2.009781], [2.783542, 8e-05, 6.029344], [-4.2e-05, 2.78358, 6.029344]]}}, {"material": "KTaO₃", "is_an_ordered_model_of_an_alloy": false, "strains_along_the_cell_vectors_in_the_plane_percent": [-1.35, -1.35], "principal_strains_in_the_plane_percent": [-1.35, -1.35], "strain_along_the_growth_percent": 0.5, "mean_bonds_A": {"Ta–O": 1.98}, "mean_B_O_B_angles_degrees": {"in the plane": 179.9, "across the plane": 180.0}, "electronic_permittivity_r2scan": 4.88, "share_of_exact_exchange": 0.205, "orbitals_of_the_edges_r2scan": {"valence": {"O 2p": 1.0}, "conduction": {"Ta 5d": 1.0}}, "gap_eV": {"r²SCAN": 2.662, "HSE06": 3.62, "dielectric-dependent hybrid": 3.97, "that hybrid with spin–orbit coupling": 3.824}, "structure_before_relaxing_A": {"symbols": ["O", "O", "O", "O", "O", "O", "O", "O", "O", "O", "O", "O", "Ta", "Ta", "Ta", "Ta", "K", "K", "K", "K"], "cell": [[5.567, 0.0, 0.0], [0.0, 5.567, 0.0], [0.0, 0.0, 8.045188]], "positions": [[1.252575, 1.530925, -0.20114], [4.036075, 1.252575, 0.20114], [1.530925, 4.314425, -0.20114], [4.314425, 4.036075, 0.20114], [0.278336, 0.0, 2.011297], [2.505164, 2.7835, 2.011297], [1.252575, 1.530925, 4.223734], [4.036075, 1.252575, 3.821454], [1.530925, 4.314425, 4.223734], [4.314425, 4.036075, 3.821454], [-0.278336, 0.0, 6.033891], [3.061836, 2.7835, 6.033891], [0.0, 0.0, 0.0], [2.7835, 2.7835, 0.0], [0.0, 0.0, 4.022594], [2.7835, 2.7835, 4.022594], [2.7835, 0.0, 2.011297], [0.0, 2.7835, 2.011297], [2.7835, 0.0, 6.033891], [0.0, 2.7835, 6.033891]]}, "structure_after_relaxing_A": {"symbols": ["O", "O", "O", "O", "O", "O", "O", "O", "O", "O", "O", "O", "Ta", "Ta", "Ta", "Ta", "K", "K", "K", "K"], "cell": [[5.567, 0.0, 0.0], [0.0, 5.567, 0.0], [0.0, 0.0, 8.019799]], "positions": [[1.390608, 1.39288, 8.0192], [4.174108, 1.39062, 0.000599], [1.392892, 4.17638, 8.0192], [4.176392, 4.17412, 0.000599], [0.000691, 0.000161, 2.00495], [2.782809, 2.783661, 2.00495], [1.390608, 1.39288, 4.010499], [4.174108, 1.39062, 4.0093], [1.392892, 4.17638, 4.010499], [4.176392, 4.17412, 4.0093], [5.566309, -0.000161, 6.014849], [2.784191, 2.783339, 6.014849], [0.0, -0.0, 0.0], [2.7835, 2.7835, 0.0], [0.0, -0.0, 4.009899], [2.7835, 2.7835, 4.009899], [2.783471, -7e-06, 2.00495], [2.9e-05, 2.783493, 2.00495], [2.783529, 7e-06, 6.014849], [-2.9e-05, 2.783507, 6.014849]]}}], "superlattice": {"thicknesses_A": {"KNbO₃": 22.1, "KTaO₃": 26.1}, "atoms_held": [1, 3, 6, 8, 11, 14, 17, 20, 23, 26, 29, 31, 34, 36, 39, 42, 45, 48, 51, 53, 56, 59, 63, 66, 70, 73, 76, 79, 82, 85, 89, 92, 95, 98, 102, 105, 108, 111, 115, 118], "structure_before_relaxing_A": {"symbols": ["O", "O", "O", "O", "O", "O", "O", "O", "O", "O", "O", "O", "O", "O", "O", "O", "O", "O", "O", "O", "O", "O", "O", "O", "O", "O", "O", "O", "O", "O", "O", "O", "O", "Nb", "Nb", "Nb", "Nb", "Nb", "Nb", "Nb", "Nb", "Nb", "Nb", "Nb", "K", "K", "K", "K", "K", "K", "K", "K", "K", "K", "K", "O", "O", "O", "O", "O", "O", "O", "O", "O", "O", "O", "O", "O", "O", "O", "O", "O", "O", "O", "O", "O", "O", "O", "O", "O", "O", "O", "O", "O", "O", "O", "O", "O", "O", "O", "O", "O", "O", "O", "Ta", "Ta", "Ta", "Ta", "Ta", "Ta", "Ta", "Ta", "Ta", "Ta", "Ta", "Ta", "Ta", "K", "K", "K", "K", "K", "K", "K", "K", "K", "K", "K", "K", "K"], "cell": [[5.567, 0.0, 0.0], [0.0, 5.567, 0.0], [0.0, 0.0, 48.171943]], "positions": [[1.390436, 1.39305, 48.171115], [1.390436, 1.39305, 8.038297], [1.390436, 1.39305, 16.077423], [4.173936, 1.39045, 8.039955], [4.173936, 1.39045, 16.079081], [1.393064, 4.17655, 48.171115], [1.393064, 4.17655, 8.038297], [1.393064, 4.17655, 16.077423], [4.176564, 4.17395, 8.039955], [4.176564, 4.17395, 16.079081], [0.000882, 0.000105, 2.009781], [0.000882, 0.000105, 10.048907], [0.000882, 0.000105, 18.088033], [2.782618, 2.783605, 2.009781], [2.782618, 2.783605, 10.048907], [2.782618, 2.783605, 18.088033], [1.390436, 1.39305, 4.020391], [1.390436, 1.39305, 12.059517], [1.390436, 1.39305, 20.098643], [4.173936, 1.39045, 4.018734], [4.173936, 1.39045, 12.05786], [4.173936, 1.39045, 20.096986], [1.393064, 4.17655, 4.020391], [1.393064, 4.17655, 12.059517], [1.393064, 4.17655, 20.098643], [4.176564, 4.17395, 4.018734], [4.176564, 4.17395, 12.05786], [4.176564, 4.17395, 20.096986], [5.566118, 5.566895, 6.029344], [5.566118, 5.566895, 14.06847], [2.784382, 2.783395, 6.029344], [2.784382, 2.783395, 14.06847], [2.784382, 2.783395, 22.107596], [0.0, 0.0, 0.0], [0.0, 0.0, 8.039126], [0.0, 0.0, 16.078252], [2.7835, 2.7835, 8.039126], [2.7835, 2.7835, 16.078252], [0.0, 0.0, 4.019563], [0.0, 0.0, 12.058689], [0.0, 0.0, 20.097815], [2.7835, 2.7835, 4.019563], [2.7835, 2.7835, 12.058689], [2.7835, 2.7835, 20.097815], [2.783458, 5.56692, 2.009781], [2.783458, 5.56692, 10.048907], [2.783458, 5.56692, 18.088033], [4.2e-05, 2.78342, 2.009781], [4.2e-05, 2.78342, 10.048907], [4.2e-05, 2.78342, 18.088033], [2.783542, 8e-05, 6.029344], [2.783542, 8e-05, 14.06847], [5.566958, 2.78358, 6.029344], [5.566958, 2.78358, 14.06847], [5.566958, 2.78358, 22.107596], [1.390608, 1.39288, 24.111947], [1.390608, 1.39288, 32.131746], [1.390608, 1.39288, 40.151545], [4.174108, 1.39062, 24.113145], [4.174108, 1.39062, 32.132944], [4.174108, 1.39062, 40.152743], [4.174108, 1.39062, 0.000599], [1.392892, 4.17638, 24.111947], [1.392892, 4.17638, 32.131746], [1.392892, 4.17638, 40.151545], [4.176392, 4.17412, 24.113145], [4.176392, 4.17412, 32.132944], [4.176392, 4.17412, 40.152743], [4.176392, 4.17412, 0.000599], [0.000691, 0.000161, 26.117496], [0.000691, 0.000161, 34.137295], [0.000691, 0.000161, 42.157094], [2.782809, 2.783661, 26.117496], [2.782809, 2.783661, 34.137295], [2.782809, 2.783661, 42.157094], [1.390608, 1.39288, 28.123045], [1.390608, 1.39288, 36.142844], [1.390608, 1.39288, 44.162643], [4.174108, 1.39062, 28.121846], [4.174108, 1.39062, 36.141645], [4.174108, 1.39062, 44.161444], [1.392892, 4.17638, 28.123045], [1.392892, 4.17638, 36.142844], [1.392892, 4.17638, 44.162643], [4.176392, 4.17412, 28.121846], [4.176392, 4.17412, 36.141645], [4.176392, 4.17412, 44.161444], [5.566309, 5.566839, 22.107596], [5.566309, 5.566839, 30.127395], [5.566309, 5.566839, 38.147194], [5.566309, 5.566839, 46.166993], [2.784191, 2.783339, 30.127395], [2.784191, 2.783339, 38.147194], [2.784191, 2.783339, 46.166993], [0.0, 0.0, 24.112546], [0.0, 0.0, 32.132345], [0.0, 0.0, 40.152144], [2.7835, 2.7835, 24.112546], [2.7835, 2.7835, 32.132345], [2.7835, 2.7835, 40.152144], [2.7835, 2.7835, 0.0], [0.0, 0.0, 28.122445], [0.0, 0.0, 36.142244], [0.0, 0.0, 44.162043], [2.7835, 2.7835, 28.122445], [2.7835, 2.7835, 36.142244], [2.7835, 2.7835, 44.162043], [2.783471, 5.566993, 26.117496], [2.783471, 5.566993, 34.137295], [2.783471, 5.566993, 42.157094], [2.9e-05, 2.783493, 26.117496], [2.9e-05, 2.783493, 34.137295], [2.9e-05, 2.783493, 42.157094], [2.783529, 7e-06, 22.107596], [2.783529, 7e-06, 30.127395], [2.783529, 7e-06, 38.147194], [2.783529, 7e-06, 46.166993], [5.566971, 2.783507, 30.127395], [5.566971, 2.783507, 38.147194], [5.566971, 2.783507, 46.166993]]}, "structure_after_relaxing_A": {"symbols": ["O", "O", "O", "O", "O", "O", "O", "O", "O", "O", "O", "O", "O", "O", "O", "O", "O", "O", "O", "O", "O", "O", "O", "O", "O", "O", "O", "O", "O", "O", "O", "O", "O", "Nb", "Nb", "Nb", "Nb", "Nb", "Nb", "Nb", "Nb", "Nb", "Nb", "Nb", "K", "K", "K", "K", "K", "K", "K", "K", "K", "K", "K", "O", "O", "O", "O", "O", "O", "O", "O", "O", "O", "O", "O", "O", "O", "O", "O", "O", "O", "O", "O", "O", "O", "O", "O", "O", "O", "O", "O", "O", "O", "O", "O", "O", "O", "O", "O", "O", "O", "O", "Ta", "Ta", "Ta", "Ta", "Ta", "Ta", "Ta", "Ta", "Ta", "Ta", "Ta", "Ta", "Ta", "K", "K", "K", "K", "K", "K", "K", "K", "K", "K", "K", "K", "K"], "cell": [[5.567, 0.0, 0.0], [0.0, 5.567, 0.0], [0.0, 0.0, 48.171943]], "positions": [[1.391345, 1.39294, 48.17386], [1.390436, 1.39305, 8.038297], [1.391019, 1.392292, 16.077514], [4.173936, 1.39045, 8.039955], [4.174547, 1.39087, 16.078355], [1.39285, 4.17573, 48.173843], [1.393064, 4.17655, 8.038297], [1.392494, 4.175803, 16.077512], [4.176564, 4.17395, 8.039955], [4.17597, 4.174354, 16.078357], [0.000451, 2.9e-05, 2.010819], [0.000882, 0.000105, 10.048907], [0.000531, -0.0003, 18.088415], [2.782928, 2.783541, 2.006892], [2.782618, 2.783605, 10.048907], [2.782902, 2.783199, 18.088416], [1.39104, 1.392555, 4.021215], [1.390436, 1.39305, 12.059517], [1.390937, 1.392181, 20.096548], [4.174375, 1.391138, 4.02052], [4.173936, 1.39045, 12.05786], [4.174439, 1.390755, 20.095959], [1.392488, 4.175881, 4.021222], [1.393064, 4.17655, 12.059517], [1.392369, 4.175669, 20.09654], [4.175794, 4.174458, 4.020518], [4.176564, 4.17395, 12.05786], [4.175875, 4.174259, 20.095952], [5.566223, 5.566997, 6.029876], [5.566118, 5.566895, 14.06847], [2.784138, 2.783494, 6.028517], [2.784382, 2.783395, 14.06847], [2.783862, 2.783283, 22.108704], [7e-06, 7.3e-05, 0.001297], [0.0, 0.0, 8.039126], [-2e-06, -0.000183, 16.078203], [2.7835, 2.7835, 8.039126], [2.783504, 2.783317, 16.078204], [-8.3e-05, 1e-06, 4.020078], [0.0, 0.0, 12.058689], [-8.5e-05, -0.000281, 20.098075], [2.783427, 2.783501, 4.018103], [2.7835, 2.7835, 12.058689], [2.783396, 2.783218, 20.098074], [2.783511, 5.566963, 2.013521], [2.783458, 5.56692, 10.048907], [2.78354, 5.566679, 18.08712], [-9.2e-05, 2.783461, 2.013524], [4.2e-05, 2.78342, 10.048907], [-0.000117, 2.783179, 18.08712], [2.783415, 7.2e-05, 6.029823], [2.783542, 8e-05, 14.06847], [5.566986, 2.783572, 6.029822], [5.566958, 2.78358, 14.06847], [5.566951, 2.783347, 22.101613], [1.391027, 1.392256, 24.111193], [1.390608, 1.39288, 32.131746], [1.391113, 1.392456, 40.151975], [4.174508, 1.390854, 24.111829], [4.174108, 1.39062, 32.132944], [4.174587, 1.391109, 40.152681], [4.174188, 1.3915, 0.002527], [1.392417, 4.175748, 24.111209], [1.392892, 4.17638, 32.131746], [1.392521, 4.175882, 40.151976], [4.175927, 4.174367, 24.111827], [4.176392, 4.17412, 32.132944], [4.175901, 4.174533, 40.152687], [4.175599, 4.174279, 0.00251], [0.000496, -0.000122, 26.118085], [0.000691, 0.000161, 34.137295], [0.000543, -9e-06, 42.155893], [2.783115, 2.783376, 26.118079], [2.782809, 2.783661, 34.137295], [2.783111, 2.783486, 42.157645], [1.391096, 1.39245, 28.122703], [1.390608, 1.39288, 36.142844], [1.391201, 1.392568, 44.163243], [4.174618, 1.391041, 28.122085], [4.174108, 1.39062, 36.141645], [4.174545, 1.391145, 44.162642], [1.392541, 4.175955, 28.122692], [1.392892, 4.17638, 36.142844], [1.392612, 4.175919, 44.163239], [4.176021, 4.174536, 28.122102], [4.176392, 4.17412, 36.141645], [4.175986, 4.174509, 44.162649], [5.566436, 5.56676, 22.108706], [5.566469, 5.567055, 30.127635], [5.566309, 5.566839, 38.147194], [5.566598, 5.567074, 46.164178], [2.784068, 2.783553, 30.127637], [2.784191, 2.783339, 38.147194], [2.784001, 2.783559, 46.168088], [-3.6e-05, -0.000188, 24.112984], [0.0, 0.0, 32.132345], [2.4e-05, -2.9e-05, 40.151581], [2.783479, 2.783312, 24.112981], [2.7835, 2.7835, 32.132345], [2.783532, 2.783471, 40.152219], [2.783482, 2.783575, 0.001112], [6.3e-05, -1.5e-05, 28.122636], [0.0, 0.0, 36.142244], [9e-05, 4.3e-05, 44.160306], [2.783568, 2.783485, 28.122636], [2.7835, 2.7835, 36.142244], [2.783591, 2.783544, 44.162635], [2.783571, 5.566843, 26.116825], [2.783471, 5.566993, 34.137295], [2.783605, 5.566955, 42.157491], [0.0, 2.783343, 26.116823], [2.9e-05, 2.783493, 34.137295], [3.5e-05, 2.783456, 42.157492], [2.783336, -0.000201, 22.101609], [2.783508, 6.2e-05, 30.127282], [2.783529, 7e-06, 38.147194], [2.783471, 9.1e-05, 46.170793], [5.567033, 2.783563, 30.127282], [5.566971, 2.783507, 38.147194], [5.567096, 2.783591, 46.17079]]}}, "run_times": ["r²SCAN relaxation of a strained layer in the DFT code, 4 runs (20 atoms): 15 to 63 s each on 16 vCPUs (AMD EPYC, Intel Xeon).", "r²SCAN bands and permittivity of a strained layer in the DFT code, 2 runs (20 atoms): 91 to 97 s each on 16 vCPUs (AMD EPYC, Intel Xeon).", "r²SCAN, HSE06, dielectric-dependent hybrid and spin–orbit levels of a strained layer in the DFT code, 2 runs (20 atoms): 88 to 114 s each on 16 vCPUs (AMD EPYC).", "r²SCAN relaxation of the superlattice (120 atoms): 179 s on 16 vCPUs (AMD EPYC)."]}